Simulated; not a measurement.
{"formula": "Ba2Au5Ga3", "space_group": "Ibam", "property": "electric field gradients and quadrupole couplings", "method": {"name": "r²SCAN", "program": "dft", "known_error": "These runs use's own PAW data, which differ from the ground state's."}, "notes": ["The gradients are for atoms at rest. Vzz is the tensor's principal value of largest size. A coupling is the size of eQVzz/h, for the isotope's tabulated quadrupole moment Q (Stone, IAEA, INDC(NDS)-0833, 2021). A site's number counts its element's sites in the structure's order.", "Spin–orbit coupling is left out, which can move the gradients at and beside Au. In our tests it moved some heavy elements' by next to nothing, and Bi's in Bi₂Se₃ by over half."], "caution": "Some of these results are doubtful; see the notes after them.", "values": {"sites": {"Ba": {"Vzz_1e21_V_per_m2": -2.19, "asymmetry": 0.11, "isotope": "137Ba", "quadrupole_coupling_size_MHz": 12.5, "highest_NQR_line_MHz": 6.27}, "Au1": {"Vzz_1e21_V_per_m2": 24.2, "asymmetry": 0.08, "Vzz_axis": "along a", "isotope": "197Au", "quadrupole_coupling_size_MHz": 320, "highest_NQR_line_MHz": 160}, "Au2": {"Vzz_1e21_V_per_m2": 20.4, "asymmetry": 0.17, "Vzz_axis": "at 69° to its shortest bond (to Ga)", "isotope": "197Au", "quadrupole_coupling_size_MHz": 270, "highest_NQR_line_MHz": 136}, "Au3": {"Vzz_1e21_V_per_m2": 10.4, "asymmetry": 0.72, "Vzz_axis": "at 87° to its shortest bond (to Ga)", "isotope": "197Au", "quadrupole_coupling_size_MHz": 137, "highest_NQR_line_MHz": 74.3}, "Ga1": {"Vzz_1e21_V_per_m2": 1.96, "asymmetry": 0.96, "isotope": "69Ga", "quadrupole_coupling_size_MHz": 8.11, "highest_NQR_line_MHz": 4.63}, "Ga2": {"Vzz_1e21_V_per_m2": -2.09, "asymmetry": 0.17, "isotope": "69Ga", "quadrupole_coupling_size_MHz": 8.63, "highest_NQR_line_MHz": 4.34}}}, "structure": {"cell": {"a": 10.16, "b": 13.314, "c": 6.872}, "sites": [["Ba", "8j", 0.2468, 0.1319, 0], ["Au", "4a", 0, 0, 0.25], ["Au", "8g", 0, 0.2501, 0.25], ["Au", "8j", 0.1345, 0.3923, 0], ["Ga", "4b", 0.5, 0, 0.25], ["Ga", "8j", 0.1111, 0.8752, 0]], "relaxed_in": "r²SCAN", "starting_structure": "a calculated one from the Alexandria database"}, "ground_state": {"method": "r²SCAN", "program": "dft", "energy_above_hull_meV_per_atom": 12, "magnetic_order": "none"}, "notes_on_the_results": {"notes": ["By Löwdin's projections in the DFT code, Au1's d orbitals hold 9.62 electrons, and dxy + dx²−y² − (dxz + dyz)/2 − dz² is −0.04, with z along the axis of Vzz; Au2's d orbitals hold 9.68 electrons, and dxy + dx²−y² − (dxz + dyz)/2 − dz² is −0.02, with z along the axis of Vzz; Au3's d orbitals hold 9.63 electrons, and dxy + dx²−y² − (dxz + dyz)/2 − dz² is −0.03, with z along the axis of Vzz. These counts move charge from anions to cations, so they compare only between sites with like neighbours, and to about 0.03 electron. A positive imbalance makes Vzz more positive, but uneven p orbitals, which aren't counted, often outweigh it.", "The gradient at Au1, Au2 and Au3 is less sure than the known error says. Those of linear gold(I) were 11 to 38% too small, and those of square-planar gold(III) up to 1.9 mm/s off, most of all where the measured one is near zero.", "At Ba, Ga1 and Ga2, a coarser mesh of k-points may change the gradient by up to a quarter, or by 0.04 × 10²¹ V/m² where it is small.", "Where the asymmetry is near 1, Vzz's sign and axis say little."]}, "run_times": {"this_property": ["r²SCAN single point with electric field gradients (20 atoms, 576 k-points): 64 s on 16 vCPUs (Intel Xeon).", "r²SCAN single point with electric field gradients on a coarser k-mesh as a check (20 atoms, 192 k-points): 2.2 min on 4 vCPUs (Intel Xeon).", "r²SCAN single point (20 atoms, 192 k-points): 32 s on 16 vCPUs (AMD EPYC).", "Together these used 34 vCPU-minutes."]}}